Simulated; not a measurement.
{"formula": "Ba3Pt7Al2", "space_group": "R-3m", "property": "relaxed structure and formation energy", "method": {"name": "r²SCAN", "program": "our DFT code", "known_error": "On alloys and other crystals with few anions or none in our tests, it missed measured formation enthalpies by 0.05 eV per atom and volumes by 1.5% on average. Its competing phases and elements may have used any of our builds. Put on one zero, their energies agreed within 0.13 meV per atom in nine of ten, but about one magnetic run in fifty ended in another state."}, "notes": ["A learned potential took the relaxation's first steps, and DFT finished it. No distortion of lower symmetry was looked for, except any that an order of spins or orbitals brings, so the crystal may be unstable against one.", "The values with spin–orbit coupling rest on a further run, with no atom moved. All the others leave it out. In our tests on six compounds, our DFT code and VASP differed by 0.01 eV per atom on average in the coupling's effect on the formation energy.", "The hull is built from a list of measured and predicted phases of these elements, in the same method. Most of those were relaxed by a learned potential and then loosely by DFT, which in a few left the potential's cell as it was.", "In our tests the cohesive energies of 22 transition metals missed by 0.4 eV per atom on average, and a compound carries its elements' errors in proportion.", "The states at the Fermi level are averaged over about 0.1 eV.", "A label such as Ba1 counts that element's sites, in the structure's order.", "The formation energy is relative to bcc Ba, fcc Pt and fcc Al.", "Our list of phases has no other structure of this formula, so none was compared."], "values": {"formation_energy_eV_per_atom": -0.961, "energy_above_hull_meV_per_atom": 1, "cohesive_energy_eV_per_atom": 5.38, "band_gap_eV": 0.0, "states_at_fermi_level_per_eV_per_atom": 0.37, "unenhanced_sommerfeld_coefficient_mJ_per_K2_per_mol_of_atoms": 0.87, "density_g_per_cm3": 12.44, "volume_Å3_per_atom": 20.38, "magnetic_order": "none", "formation_energy_with_spin_orbit_eV_per_atom": -0.92, "band_gap_with_spin_orbit_eV": 0.0, "states_at_fermi_level_with_spin_orbit_per_eV_per_atom": 0.4, "dimensions_of_bonding": 3, "is_polar": false, "nearest_neighbours_Å": {"Pt–Al": 2.51, "Pt–Pt": 2.82, "Ba–Al": 3.32, "Ba–Pt": 3.35}, "neighbours": {"Ba1": "6 Al at 3.32 Å, 12 Pt at 3.45 Å and 2 Ba at 3.63 Å", "Ba2": "12 Pt (6 at 3.35, 3 at 3.38 and 3 at 3.46 Å) and 4 Ba (3 at 3.56 and 1 at 3.63 Å)", "Pt1": "6 Pt at 2.88 Å and 6 Ba at 3.38 Å [icosahedron]", "Pt2": "2 Al at 2.51 and 2.54 Å (82° apart), 5 Pt (2 at 2.82, 1 at 2.88 and 2 at 2.93 Å) and 5 Ba (2 at 3.35, 2 at 3.45 and 1 at 3.46 Å)", "Al": "6 Pt (3 at 2.51 and 3 at 2.54 Å), 3 Ba at 3.32 Å and 3 Al at 3.32 Å"}, "lowest_mixture_of_other_formulas": [{"formula": "Ba2Pt3", "space_group": "Cmce", "share_of_atoms": 0.417, "formation_energy_eV_per_atom": -0.903, "structure_is_from": "OQMD"}, {"formula": "PtAl", "space_group": "P2_13", "share_of_atoms": 0.333, "formation_energy_eV_per_atom": -1.11, "structure_is_from": "the Materials Project"}, {"formula": "BaPt2", "space_group": "Fd-3m", "share_of_atoms": 0.25, "formation_energy_eV_per_atom": -0.863, "structure_is_from": "the Materials Project"}], "energy_above_that_mixture_meV_per_atom": 1}, "structure": {"cell": {"a": 5.75, "c": 25.625}, "sites": [["Ba", "3a", 0, 0, 0], ["Ba", "6c", 0, 0, 0.1415], ["Pt", "3b", 0, 0, 0.5], ["Pt", "18h", 0.1635, 0.8365, 0.4075], ["Al", "6c", 0, 0, 0.3313]], "relaxed_in": "r²SCAN", "before_relaxation": {"source": "a guess, made by putting other elements into another crystal's structure, and relaxing or resizing it with learned potentials", "space_group": "R-3m", "cell": {"a": 5.747, "c": 25.662}, "sites": [["Ba", "3a", 0, 0, 0], ["Ba", "6c", 0, 0, 0.1417], ["Pt", "3b", 0, 0, 0.5], ["Pt", "18h", 0.1644, 0.8356, 0.4075], ["Al", "6c", 0, 0, 0.3319]]}}, "notes_on_the_results": {"notes": ["The relaxed crystal is itself among the listed phases, one built by analogy with a form of Ba₃Pt₇B₂.", "No lower state came from starting with parallel spins."]}, "run_times": {"relaxation_and_ground_state": ["The learned potential PET-MAD, first guess at the structure, which DFT may not use (12 atoms): 13 s on 4 vCPUs (AMD EPYC).", "Our DFT code, r²SCAN single point, 5 runs (12 atoms): from 11 s (196 k-points, light settings) to 22 s (392 k-points) on 4 vCPUs (AMD EPYC), summing to 82 s.", "Our DFT code, r²SCAN relaxation (12 atoms, 196 k-points, 5 steps): 10 s on 16 vCPUs (AMD EPYC).", "Our DFT code, r²SCAN single point with band energies (12 atoms, 196 k-points, bands at 98 k-points): 12 s on 16 vCPUs (AMD EPYC).", "Our DFT code, r²SCAN single point with density of states (12 atoms, 108 k-points, 864-point k-mesh for the density of states): 13 s on 16 vCPUs (AMD EPYC).", "Our DFT code, r²SCAN+SOC single point with density of states (12 atoms, 108 k-points, 864-point k-mesh for the density of states): 29 s on 16 vCPUs (AMD EPYC).", "Together these used 23 vCPU-minutes."]}}